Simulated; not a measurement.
{"formula": "Pd2Au2Zn7", "space_group": "C2/m", "property": "Bader charges", "method": {"name": "r²SCAN, with Bader's analysis of the density", "program": "our DFT code", "known_error": "In our tests on over 100 crystals, our DFT code's and VASP's mean charges of an element differed by 0.01 e in the median, and by about 0.3 e at most, in perchlorates, where our DFT code's match a calculation with all the electrons."}, "notes": ["Sites are numbered by element in the order of the structure's list, and are given only where an element's atoms differ by 0.05 e or more.", "A Bader charge is not an oxidation state: in a salt it's usually smaller, and in an alloy it also counts how the atoms share the space.", "Our own script averages the atoms' charges, and gives any maximum of the density on a bond between two like atoms of a non-metal or metalloid to those atoms.", "Electrons between the atoms, as in an electride, count as an atom's unless the density has a maximum there.", "The values leave out spin–orbit coupling."], "structure": {"cell": {"a": 9.273, "b": 7.851, "c": 4.753, "beta": 98.86}, "sites": [["Pd", "4i", 0.2516, 0, 0.2966], ["Au", "4g", 0, 0.1914, 0], ["Zn", "2c", 0, 0, 0.5], ["Zn", "4i", 0.473, 0, 0.7379], ["Zn", "8j", 0.2386, 0.1723, 0.7564]], "relaxed_in": "r²SCAN", "starting_structure": "a calculated one from the Alexandria database"}, "values": {"mean_charges_e": {"Pd": -0.56, "Au": -0.66, "Zn": 0.35}, "charges_of_unlike_sites_e": {"Zn1": 0.42, "Zn2": 0.31, "Zn3": 0.35}, "mean_basin_volumes_Å3": {"Pd": 18.2, "Au": 21.5, "Zn": 13.1}}, "ground_state": {"method": "r²SCAN", "program": "our DFT code", "energy_above_hull_meV_per_atom": 94, "magnetic_order": "none"}, "run_times": {"this_property": ["Our DFT code, r²SCAN single point with Bader charges (11 atoms, 512 k-points): 20 s on 16 vCPUs (Intel Xeon)."]}}